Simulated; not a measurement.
{"material": "amorphous Zn₀.₇Zr₀.₃O₁.₃ on GaN", "family": "amorphous insulators on GaN and silicon carbide", "design": {"channel": "GaN", "host": "Zn", "guest": "Zr", "share": 0.3, "nitrogen": 0}, "what": "one cell of amorphous Zn₀.₇Zr₀.₃O₁.₃", "formula": "Zn37Zr16O69", "method": "Quenched from the melt with the learned potential PET-MAD, which also gave the vibrations, and relaxed with its cell in r²SCAN (our DFT code). The gap with vibrations is from one snapshot, so its difference from the gap at rest is noisy. A gap is at Γ. It passes over one filled level for every 20 anions, and up to as many empty ones that are spread over fewer than ten atoms. The optical permittivity is from r²SCAN in VASP.", "check_against_measurements": {"summary": "Barriers for holes were compared with 18 photoemission values from three groups, mostly of simple oxides on GaN. A change of insulator within one group's values was 0.63 eV off, against 1.03 eV for predicting no change, but among the metal oxides alone it was hardly better than predicting no change. Barriers for electrons failed the same check (1.6 eV off, no better than no change), and oxynitrides, the interface's own dipole and the other properties are unchecked.", "properties": {"barrier for holes": {"bar": "missed, with an error in a change of 0.63 eV, where 0.5 was allowed and predicting no change gives 1.03", "least_change_taken_as_resolved": "0.65 eV"}}, "failed": {"barrier for electrons": "an error in a change of 1.63 eV, against a bar of 0.50 and 1.60 for predicting no change"}}, "known_limit": "Against 12 measured cases on GaN and SiC, ten of this method's conduction edges were within about 0.8 eV, as often high as low. MgO's was about 3 eV too low, and that of an oxide of Al and Ti 1.5 eV too high. So a change in the barrier for electrons between insulators was no better than predicting none.", "caveats": ["By our own rule, a cell is partly crystallised if its cations' strongest Bragg peak is over half a perfect crystal's. Glassy ones have 0.15 to 0.4 of it, and some lie between.", "The hybrid's gaps of these glasses can miss those of real films by about 2 eV either way. Silica's is 9.9 eV against a measured 8.9 (Afanas'ev and Stesmans, 2000), and MgO's barriers on GaN are 2.3 eV for holes and 0.1 for electrons, against a measured 1.2 and 2.8 (Supardan and colleagues, 2019)."], "quench_ps": 15.0, "partly_crystallised": false, "density_g_cm3": 5.3, "optical_permittivity_zz": 4.113, "gap_ev": {"r2scan": 2.813, "hse06": 3.997, "dielectric_dependent_pbe0": 4.666, "dielectric_dependent_pbe0_with_vibrations": 4.382}, "cations": {"Zn": {"anions_around": 4.054, "median_bond_angstrom": 1.987}, "Zr": {"anions_around": 6.0, "median_bond_angstrom": 2.111}}, "largest_force_left_ev_angstrom": 0.039, "structure_from_learned_potential": {"lattice_angstrom": [[11.593, 0.0, 0.0], [0.0, 11.593, 0.0], [0.0, 0.0, 11.593]], "sites_fractional": [["Zn", 0.704, 0.6112, 0.4308], ["Zn", 0.4116, 0.5053, 0.4618], ["O", 0.7573, 0.6501, 0.5915], ["Zn", 0.4955, 0.1302, 0.3539], ["O", 0.0736, 0.7721, 0.724], ["O", 0.1701, 0.1598, 0.4386], ["O", 0.5911, 0.2659, 0.3654], ["Zn", 0.4711, 0.8709, 0.7595], ["Zr", 0.9763, 0.9247, 0.7844], ["O", 0.38, 0.0822, 0.0134], ["Zn", 0.0864, 0.1765, 0.7342], ["O", 0.4681, 0.5173, 0.2877], ["Zn", 0.2718, 0.1953, 0.1538], ["O", 0.1116, 0.3501, 0.5201], ["O", 0.8327, 0.6716, 0.3305], ["O", 0.5592, 0.9018, 0.9033], ["Zn", 0.4717, 0.149, 0.6649], ["Zr", 0.2833, 0.0163, 0.4315], ["O", 0.5691, 0.2636, 0.9824], ["Zn", 0.1083, 0.4449, 0.6664], ["O", 0.8008, 0.8809, 0.2597], ["O", 0.987, 0.8705, 0.941], ["O", 0.2155, 0.4882, 0.0682], ["O", 0.4034, 0.132, 0.504], ["Zr", 0.9336, 0.8143, 0.3705], ["Zr", 0.9196, 0.6607, 0.6651], ["O", 0.714, 0.4005, 0.1711], ["O", 0.7698, 0.1861, 0.2262], ["Zn", 0.1939, 0.7628, 0.2792], ["O", 0.7041, 0.4456, 0.4431], ["O", 0.3585, 0.0999, 0.2682], ["Zn", 0.6896, 0.0721, 0.4844], ["Zn", 0.259, 0.0128, 0.7034], ["Zr", 0.7809, 0.3135, 0.3478], ["O", 0.1297, 0.0225, 0.8178], ["Zn", 0.4723, 0.6918, 0.2514], ["O", 0.7542, 0.8412, 0.0317], ["O", 0.1562, 0.5372, 0.8209], ["Zn", 0.8133, 0.6144, 0.9144], ["Zn", 0.1464, 0.5762, 0.4532], ["O", 0.3269, 0.7878, 0.6876], ["O", 0.9234, 0.3908, 0.2771], ["O", 0.6372, 0.0532, 0.0693], ["Zn", 0.0082, 0.0969, 0.4995], ["O", 0.1759, 0.2259, 0.0016], ["Zn", 0.013, 0.2205, 0.0731], ["O", 0.2441, 0.1845, 0.6786], ["Zn", 0.8584, 0.9718, 0.0065], ["O", 0.5795, 0.4599, 0.7964], ["O", 0.9199, 0.2277, 0.4238], ["O", 0.4082, 0.8897, 0.4583], ["O", 0.2173, 0.9268, 0.2992], ["Zr", 0.2786, 0.2798, 0.5401], ["Zn", 0.3479, 0.9659, 0.1585], ["O", 0.1413, 0.4741, 0.3168], ["Zn", 0.7101, 0.8339, 0.8636], ["O", 0.3845, 0.6094, 0.8317], ["O", 0.0415, 0.5745, 0.5827], ["O", 0.467, 0.3164, 0.6251], ["Zn", 0.5953, 0.5102, 0.1626], ["Zn", 0.3183, 0.6237, 0.0298], ["Zn", 0.7324, 0.8242, 0.6172], ["O", 0.8027, 0.2786, 0.8046], ["Zn", 0.1083, 0.8127, 0.558], ["O", 0.9587, 0.089, 0.661], ["Zn", 0.1063, 0.8279, 0.0437], ["Zn", 0.5384, 0.5909, 0.9155], ["O", 0.4749, 0.8608, 0.1914], ["O", 0.6067, 0.151, 0.7787], ["Zr", 0.0671, 0.0097, 0.2184], ["O", 0.6212, 0.0188, 0.3511], ["O", 0.9785, 0.3707, 0.0088], ["O", 0.9878, 0.9863, 0.3748], ["O", 0.6247, 0.6756, 0.1648], ["O", 0.9211, 0.811, 0.5437], ["O", 0.3071, 0.6405, 0.4594], ["O", 0.7289, 0.9861, 0.6158], ["O", 0.6675, 0.6672, 0.8574], ["O", 0.5677, 0.7835, 0.6567], ["O", 0.3346, 0.3674, 0.8738], ["Zr", 0.4293, 0.7377, 0.5445], ["Zn", 0.6047, 0.34, 0.5304], ["O", 0.2782, 0.4434, 0.6247], ["Zr", 0.2253, 0.6929, 0.801], ["Zn", 0.7387, 0.0271, 0.2202], ["Zr", 0.2878, 0.4844, 0.2319], ["O", 0.1066, 0.1961, 0.223], ["O", 0.1889, 0.9749, 0.0862], ["Zr", 0.7813, 0.1309, 0.7107], ["Zr", 0.4084, 0.4547, 0.7361], ["O", 0.8308, 0.0183, 0.843], ["O", 0.4669, 0.5285, 0.0472], ["O", 0.1839, 0.9568, 0.5645], ["O", 0.8408, 0.7991, 0.7623], ["O", 0.3679, 0.3333, 0.1596], ["O", 0.0935, 0.7358, 0.4087], ["O", 0.4123, 0.0278, 0.7681], ["O", 0.8616, 0.6034, 0.0671], ["Zr", 0.5287, 0.0806, 0.9298], ["Zn", 0.6737, 0.2425, 0.1078], ["Zn", 0.6293, 0.609, 0.6945], ["O", 0.3041, 0.665, 0.2034], ["O", 0.3369, 0.3701, 0.3897], ["Zr", 0.166, 0.3905, 0.931], ["O", 0.9497, 0.0684, 0.1008], ["Zn", 0.4754, 0.3425, 0.2882], ["O", 0.0296, 0.8255, 0.1993], ["Zn", 0.2217, 0.0693, 0.9485], ["Zn", 0.435, 0.3624, 0.0075], ["Zn", 0.6451, 0.3163, 0.8356], ["Zn", 0.5453, 0.8752, 0.3538], ["O", 0.72, 0.2153, 0.5589], ["O", 0.2278, 0.7478, 0.9618], ["O", 0.8924, 0.5431, 0.7916], ["O", 0.5612, 0.7157, 0.408], ["O", 0.0654, 0.3308, 0.7868], ["Zn", 0.8823, 0.4489, 0.1273], ["Zr", 0.7849, 0.7254, 0.1669], ["O", 0.4884, 0.5648, 0.5998], ["Zn", 0.5912, 0.8827, 0.076], ["Zn", 0.9157, 0.3861, 0.8471], ["Zr", 0.0608, 0.3095, 0.3601]]}, "structure_after_r2scan": {"lattice_angstrom": [[11.338, 0.098, 0.006], [0.098, 11.744, 0.157], [0.006, 0.157, 11.727]], "sites_fractional": [["Zn", 0.7107, 0.6056, 0.4338], ["Zn", 0.4229, 0.5047, 0.4534], ["O", 0.7585, 0.6344, 0.5938], ["Zn", 0.501, 0.1315, 0.3506], ["O", 0.0662, 0.7769, 0.7199], ["O", 0.1754, 0.1655, 0.4374], ["O", 0.5947, 0.2641, 0.3639], ["Zn", 0.5287, 0.9117, 0.7318], ["Zr", 0.9777, 0.9235, 0.7871], ["O", 0.3794, 0.0833, 0.0162], ["Zn", 0.0828, 0.178, 0.7341], ["O", 0.4701, 0.5165, 0.281], ["Zn", 0.2744, 0.1982, 0.1528], ["O", 0.108, 0.3495, 0.5194], ["O", 0.8388, 0.6702, 0.3323], ["O", 0.5694, 0.9132, 0.903], ["Zn", 0.4673, 0.1554, 0.6702], ["Zr", 0.2884, 0.0201, 0.4313], ["O", 0.5683, 0.2656, 0.9884], ["Zn", 0.1032, 0.4409, 0.6637], ["O", 0.7982, 0.8777, 0.2585], ["O", 0.9895, 0.8674, 0.9414], ["O", 0.2106, 0.4879, 0.0691], ["O", 0.4089, 0.1329, 0.5034], ["Zr", 0.9301, 0.8161, 0.3764], ["Zr", 0.9173, 0.6624, 0.6667], ["O", 0.7137, 0.4008, 0.1666], ["O", 0.7735, 0.1847, 0.2261], ["Zn", 0.1941, 0.7665, 0.2858], ["O", 0.7065, 0.4398, 0.4392], ["O", 0.362, 0.0997, 0.2683], ["Zn", 0.6685, 0.0651, 0.5046], ["Zn", 0.2571, 0.0177, 0.7001], ["Zr", 0.7829, 0.3105, 0.3435], ["O", 0.1297, 0.0261, 0.8185], ["Zn", 0.4728, 0.692, 0.2514], ["O", 0.7592, 0.8388, 0.0344], ["O", 0.1495, 0.536, 0.8224], ["Zn", 0.816, 0.6137, 0.9196], ["Zn", 0.1476, 0.5772, 0.455], ["O", 0.2914, 0.7592, 0.6493], ["O", 0.9259, 0.3865, 0.2721], ["O", 0.6405, 0.0513, 0.0763], ["Zn", 0.0119, 0.0888, 0.5], ["O", 0.1769, 0.2271, 0.0027], ["Zn", 0.0113, 0.2194, 0.0744], ["O", 0.2456, 0.1886, 0.6784], ["Zn", 0.8583, 0.9711, 0.0085], ["O", 0.5798, 0.4616, 0.7952], ["O", 0.9212, 0.2258, 0.4244], ["O", 0.4101, 0.8887, 0.4624], ["O", 0.2208, 0.9298, 0.3028], ["Zr", 0.2803, 0.2821, 0.5379], ["Zn", 0.3493, 0.9674, 0.1615], ["O", 0.138, 0.4769, 0.3205], ["Zn", 0.7143, 0.8278, 0.8707], ["O", 0.3839, 0.6103, 0.8123], ["O", 0.0437, 0.5781, 0.5858], ["O", 0.4671, 0.3174, 0.6229], ["Zn", 0.5951, 0.5141, 0.155], ["Zn", 0.311, 0.6268, 0.0344], ["Zn", 0.7312, 0.8261, 0.6151], ["O", 0.802, 0.2762, 0.8051], ["Zn", 0.1473, 0.8073, 0.5639], ["O", 0.9531, 0.0866, 0.66], ["Zn", 0.1114, 0.826, 0.0463], ["Zn", 0.5309, 0.5936, 0.907], ["O", 0.4785, 0.861, 0.1946], ["O", 0.5999, 0.1592, 0.789], ["Zr", 0.0668, 0.0078, 0.2178], ["O", 0.6258, 0.0145, 0.3629], ["O", 0.9748, 0.369, 0.006], ["O", 0.9847, 0.9871, 0.3723], ["O", 0.6284, 0.6747, 0.1628], ["O", 0.886, 0.8139, 0.5387], ["O", 0.3128, 0.6364, 0.44], ["O", 0.6816, 0.9848, 0.6478], ["O", 0.6673, 0.6662, 0.8596], ["O", 0.5649, 0.7769, 0.652], ["O", 0.3347, 0.3718, 0.8738], ["Zr", 0.4287, 0.7302, 0.5402], ["Zn", 0.6073, 0.3365, 0.5285], ["O", 0.2743, 0.444, 0.6208], ["Zr", 0.2195, 0.686, 0.7969], ["Zn", 0.7418, 0.0283, 0.2285], ["Zr", 0.2838, 0.4888, 0.2331], ["O", 0.106, 0.1912, 0.2234], ["O", 0.1901, 0.9714, 0.0865], ["Zr", 0.7774, 0.1327, 0.719], ["Zr", 0.406, 0.4538, 0.7306], ["O", 0.8306, 0.0181, 0.8463], ["O", 0.4621, 0.5335, 0.0411], ["O", 0.1771, 0.9693, 0.5626], ["O", 0.8377, 0.8016, 0.7602], ["O", 0.366, 0.3371, 0.1622], ["O", 0.0944, 0.7443, 0.4215], ["O", 0.4131, 0.0247, 0.7599], ["O", 0.8703, 0.6051, 0.0693], ["Zr", 0.5331, 0.083, 0.9394], ["Zn", 0.6754, 0.245, 0.1105], ["Zn", 0.6317, 0.6035, 0.6977], ["O", 0.2993, 0.667, 0.2006], ["O", 0.3401, 0.373, 0.3902], ["Zr", 0.1624, 0.392, 0.9335], ["O", 0.9499, 0.0671, 0.0977], ["Zn", 0.4781, 0.3447, 0.2863], ["O", 0.0332, 0.8248, 0.202], ["Zn", 0.2184, 0.0702, 0.9507], ["Zn", 0.4324, 0.3681, 0.0101], ["Zn", 0.6412, 0.3179, 0.8411], ["Zn", 0.5498, 0.8725, 0.3546], ["O", 0.715, 0.2056, 0.5659], ["O", 0.2267, 0.745, 0.9543], ["O", 0.8915, 0.5454, 0.7946], ["O", 0.563, 0.7117, 0.4035], ["O", 0.0652, 0.3302, 0.7869], ["Zn", 0.8848, 0.4498, 0.1251], ["Zr", 0.7918, 0.7229, 0.1701], ["O", 0.4909, 0.5602, 0.5937], ["Zn", 0.5955, 0.8814, 0.0781], ["Zn", 0.9119, 0.387, 0.8439], ["Zr", 0.0636, 0.3063, 0.3606]]}, "run_times": ["r²SCAN and HSE06 on the channel's crystal in our DFT code (4 atoms): 11 s on 16 vCPUs (Intel Xeon).", "melt, quench and vibrations of the glass with PET-MAD, 6 runs (122 atoms): 2,888 to 3,012 s each on 4 vCPUs (AMD EPYC).", "r²SCAN relaxation of the glass in our DFT code, 6 runs (122 atoms): 126 to 508 s each on 16 vCPUs (AMD EPYC).", "levels of the glass in our DFT code, once with HSE06 and twice with dielectric-dependent PBE0, 6 runs (122 atoms): 383 to 909 s each on 16 vCPUs (AMD EPYC, Intel Xeon).", "melt and quench of the insulator on the channel with PET-MAD, 10 runs (306 atoms): 651 to 2,883 s each on 16 vCPUs (AMD EPYC, Intel Xeon).", "r²SCAN relaxation of the stack in our DFT code, 10 runs (396 atoms): 434 to 730 s each on 16 vCPUs (AMD EPYC, Intel Xeon)."]}